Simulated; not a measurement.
{"formula": "Cs3PbHg2F9", "space_group": "P-3m1", "property": "refractive index and optical absorption", "method": {"name": "r²SCAN by independent particles, moved to HSE06's gap, without excitons, local fields, phonons or spin–orbit coupling", "program": "dft", "known_error": "In our tests on 54 crystals with direct gaps over 1.2 eV, it missed the refractive index measured below the gap by 3% on average, while Abbe numbers were about a quarter too high, and absorption near the edge was often only half the measured."}, "notes": ["If p, d or f levels of Pb and Hg form a band edge, spin–orbit coupling mixes them, which can brighten a weak or forbidden transition, though not one that parity forbids.", "The onsets share the error of HSE06's gap. In our tests on 150 semiconductors to which it gave 1 to 4 eV, HSE06 missed the measured gap by 0.3 eV on average, and was up to about 1 eV too narrow in ionic ones.", "In our tests on five halides of Tl or Pb, HSE06's gap with the coupling was 0.4 to 1.0 eV narrower than the measured one."], "caution": "Some of these results are doubtful; see the notes after them.", "structure": {"cell": {"a": 6.591, "c": 8.09}, "sites": [["Cs", "1a", 0, 0, 0], ["Cs", "2d", "1/3", "2/3", 0.3244], ["Pb", "1b", 0, 0, 0.5], ["Hg", "2d", "1/3", "2/3", 0.839], ["F", "3e", 0.5, 0, 0], ["F", "6i", 0.1703, 0.8297, 0.6737]], "relaxed_in": "r²SCAN", "starting_structure": "a calculated one from the Alexandria database"}, "values": {"refractive_index_at_long_wavelengths": 1.71, "electronic_permittivity": 2.91, "refractive_index_at_589_nm": 1.75, "refractive_index_at_589_nm_by_polarisation": {"across c": 1.74, "along c": 1.76}, "birefringence_at_long_wavelengths": 0.007, "birefringence_at_589_nm": 0.011, "abbe_number": 21, "onset_of_direct_absorption_at_1_per_μm_eV": 4.06, "onset_above_band_gap_eV": 1.37, "onset_of_direct_absorption_at_10_per_μm_eV": 4.11, "direct_absorption_at_589_nm_per_μm": 0, "efficiency_of_an_ideal_solar_cell_0.5_μm_thick_by_direct_absorption_percent": 0.0}, "ground_state": {"method": "r²SCAN", "program": "dft", "energy_above_hull_meV_per_atom": 0, "magnetic_order": "none"}, "notes_on_the_results": {"notes": ["Every transition is moved up by 1.15 eV, which makes the least direct gap 3.94 eV, as in HSE06. The band gap in HSE06 is 2.69 eV, and without phonons nothing is absorbed between the two.", "The transition across r²SCAN's least direct gap, at A, is weak: its Kane energy 2|p|²/m is 0.26 eV, as a mean over polarisations (0.40 across c and 0.00 along c). That is summed over the 2 transitions within about 0.03 eV of the lowest. The first transition at that point whose mean Kane energy is 1 eV or more lies 0.42 eV higher.", "The polarisations' onsets lie close together: their spread, from where one reaches 1 per μm to where all do, is 0.04 eV.", "Up to 11 eV, the mean ε₂, smoothed by 0.1 eV, has peaks of 3.6 at 4.3 eV, 2.0 at 7.4 eV and 1.2 at 9.6 eV.", "Sunlight (AM1.5G) offers 4.1 mA/cm² above the band gap of 2.69 eV, of which a film 500 nm thick on a mirror, with no reflection at its front, absorbs 0.0 by direct transitions. With only the radiative loss of a perfect absorber with that gap, a film's efficiency would be 0.0%. With so indirect a gap a real film also absorbs with a phonon's help, as silicon does, and could be far more efficient.", "Spin–orbit coupling, which is left out, narrows the least direct gap by 0.07 eV, and may move the onsets by as much.", "The remaining notes are on the crystal's structure and ground state.", "Spin–orbit coupling narrows the gap in r²SCAN little, if at all. In our tests on such compounds of Pb, Bi or Po, that gap was typically 20 to 30% narrower than HSE06's, which may itself be too wide."]}, "run_times": {"this_property": ["HSE06 single point with band energies (15 atoms, 36 k-points, bands at 4 k-points): 15 s on 16 vCPUs (AMD EPYC).", "r²SCAN single point with independent-particle optics (15 atoms, 72 k-points, 131 bands, k·p interpolation between the k-points): 93 s on 4 vCPUs (Intel Xeon).", "r²SCAN single point with independent-particle optics (15 atoms, 72 k-points, 1 k-point for the optics, 28 empty bands): 28 s on 4 vCPUs (Intel Xeon).", "Together these used 12 vCPU-minutes."]}}